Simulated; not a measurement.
{"formula": "V2WSe6", "space_group": "C2/m", "property": "plasma frequency and Fermi velocity", "method": {"name": "r²SCAN+rVV10", "program": "The DFT code and BoltzTraP2 26.3.1", "known_error": "In our tests on 28 metals, its plasma frequencies missed the measured ones by 13% in the median and were mostly too high, most of all in the magnets Fe and FeSn, at 1.7 and 2.6 times the measured."}, "notes": ["BoltzTraP2 interpolated the bands from 2999 irreducible k-points. The sums over the Fermi surface are at 300 K, without spin–orbit coupling. The plasma frequency is Drude's, unscreened. All electrons are taken to have one mean free path λ, which isn't calculated. Correlations that make electrons heavier are left out.", "These are the figures of the magnetic order that is given, and can change much with that order.", "The remaining notes are on the crystal's structure and ground state.", "Without a U, r²SCAN+rVV10 can turn an insulating sulfide or selenide with moments into a metal, as r²SCAN did GaV₄S₈ in our tests, though most such metals had no gap in HSE06 either.", "r²SCAN+rVV10 can give a metal moments that are too large, or that the real one lacks, and can choose the wrong order."], "caution": "Some of these results are doubtful; see the notes after them.", "structure": {"cell": {"a": 16.035, "b": 3.346, "c": 7.479, "beta": 111.34}, "sites": [["V", "4i", 0.3423, 0, 0.6837], ["W", "2a", 0, 0, 0], ["Se", "4i", 0.1683, 0, 0.0822], ["Se", "4i", 0.1707, 0, 0.5734], ["Se", "4i", 0.497, 0, 0.2536]], "relaxed_in": "r²SCAN+rVV10", "starting_structure": "a calculated one from the Alexandria database"}, "values": {"plasma_frequency_eV": 1.14, "rms_fermi_velocity_1e5_m_per_s": 2.05, "resistivity_times_mean_free_path_1e-16_ohm_m2": 84.1, "lowest_plasma_frequency_eV": 0.37, "highest_plasma_frequency_eV": 1.56, "resistivity_times_mean_free_path_along_best_axis_1e-16_ohm_m2": 47.0, "resistivity_times_mean_free_path_along_worst_axis_1e-16_ohm_m2": 631}, "ground_state": {"method": "r²SCAN+rVV10", "program": "dft", "energy_above_hull_meV_per_atom": 88, "magnetic_order": "antiferromagnetic"}, "notes_on_the_results": {"notes": ["The plasma frequency is 1.56 eV along b, 1.16 at 28° from [101] and 0.37 at 14° from [10−1], with a root mean square of 1.14. On their own k-mesh, these sums have 0.25 states per eV and atom at the Fermi level.", "The resistivity times λ is 47.0 × 10⁻¹⁶ Ω m² along b, 78.1 at 28° from [101] and 631 at 14° from [10−1], with a harmonic mean of 84.1.", "In this method it has few carriers, whose number rests on a slight overlap of the bands, so these figures are only rough.", "The remaining notes are on the crystal's structure and ground state.", "A non-collinear magnetic order, of which none was calculated, is likely to be lower."]}, "run_times": {"this_property": ["r²SCAN+rVV10 single point with band energies, 16 runs (18 atoms, 225 k-points, spin-polarised): from 68 s (bands at 392 k-points) to 2.8 min (bands at 320 k-points) on 16 vCPUs, summing to 31 min.", "BoltzTraP2, band interpolation and Boltzmann transport, 5 runs (18 atoms, 14 bands): from 3 s (64 irreducible k-points) to 57 s (2,999 irreducible k-points) on 4 vCPUs (AMD EPYC), summing to 78 s.", "Together these used 8.3 vCPU-hours."]}}